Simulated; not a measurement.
{"series": "CH3C(CH2)(CH3)NH2* → CH3C(CH2)CH3* + NH2*, on the clean faces of conductors", "what_changes": "the face", "about": "These values are gathered from the members' own records, and the series may have further members that aren't given here. A pair of members is compared in the methods that have both. The methods disagree on it if two put it in opposite orders, each by more than any stated margin, and it's otherwise too close to tell if one is within that margin. Signs are counted likewise. A percentage is null where the mean size is within the margin. Agreement between methods doesn't show that they're right.", "quantities": [{"quantity": "the reaction's energy, in eV", "methods_and_checks": ["Plane-wave PAW DFT. rev-vdW-DF2 made the structures and vibrations, from starts that learned potentials proposed, and r²SCAN+rVV10, optB88-vdW and RPBE are single points on those structures. optB88-vdW is close kin to rev-vdW-DF2, so their agreement shows little, and RPBE has no dispersion, so it binds large fragments too weakly. A star marks what is adsorbed. Each fragment is alone in its cell on a clean face, where a film that grows is crowded and rough. Energies are electronic, with no zero-point energy unless they say so. Against 9 binding energies of H, O and small molecules on Ru, Rh and Ir, derived from measurements, the mean absolute error was 0.33 eV (29% of the mean size) in rev-vdW-DF2, 0.49 (43%) in r²SCAN+rVV10, 0.33 (29%) in optB88-vdW and 0.29 (25%) in RPBE. In rev-vdW-DF2, all of them were too strong. RPBE's error is mostly that of NH₃ and two alkanes, which it binds too weakly or not at all. In rev-vdW-DF2, 7 differences between them of over 0.2 eV (0.61 on average) were 25% off, and 100% had the right sign. So rev-vdW-DF2 missed our pass mark (0.2 eV and 25%, with differences under 50% off and 85% right in sign). Trends between faces are barely tested. No measured case had a halogen, a precursor or a large ligand, or was on Mo or a compound."], "members": [{"member": "Cu(111)", "rev-vdW-DF2": 0.12, "r²SCAN+rVV10": 0.04, "optB88-vdW": 0.06, "RPBE": 0.06}, {"member": "TiN(100)", "rev-vdW-DF2": 0.14, "r²SCAN+rVV10": 0.15, "optB88-vdW": 0.06, "RPBE": 0.04}], "agreement": {"margin": 0.05, "all methods but RPBE": {"on_each_member's_sign": {"agree": 1, "disagree": 0, "too_close_to_tell": 1}, "on_each_pair's_order": {"agree": 0, "disagree": 0, "too_close_to_tell": 1}}, "all methods": {"on_each_member's_sign": {"agree": 0, "disagree": 0, "too_close_to_tell": 2}, "on_each_pair's_order": {"agree": 0, "disagree": 0, "too_close_to_tell": 1}}, "r²SCAN+rVV10 against rev-vdW-DF2": {"on_each_member's_sign": {"agree": 1, "disagree": 0, "too_close_to_tell": 1}, "on_each_pair's_order": {"agree": 0, "disagree": 0, "too_close_to_tell": 1}, "mean_difference": -0.035, "mean_absolute_difference_as_percent_of_the_mean_size": 34.6, "mean_absolute_difference_in_changes_between_members_as_percent_of_their_mean_size": null}, "optB88-vdW against rev-vdW-DF2": {"on_each_member's_sign": {"agree": 2, "disagree": 0}, "on_each_pair's_order": {"agree": 0, "disagree": 0, "too_close_to_tell": 1}, "mean_difference": -0.07, "mean_absolute_difference_as_percent_of_the_mean_size": 53.8, "mean_absolute_difference_in_changes_between_members_as_percent_of_their_mean_size": null}, "RPBE against rev-vdW-DF2": {"on_each_member's_sign": {"agree": 1, "disagree": 0, "too_close_to_tell": 1}, "on_each_pair's_order": {"agree": 0, "disagree": 0, "too_close_to_tell": 1}, "mean_difference": -0.08, "mean_absolute_difference_as_percent_of_the_mean_size": 61.5, "mean_absolute_difference_in_changes_between_members_as_percent_of_their_mean_size": null}}}, {"quantity": "the barrier, as the rise from the reactants to the highest of them, the top and the products, in eV", "methods_and_checks": ["Plane-wave PAW DFT. rev-vdW-DF2 made the structures and vibrations, from starts that learned potentials proposed, and r²SCAN+rVV10, optB88-vdW and RPBE are single points on those structures. optB88-vdW is close kin to rev-vdW-DF2, so their agreement shows little, and RPBE has no dispersion, so it binds large fragments too weakly. A star marks what is adsorbed. Each fragment is alone in its cell on a clean face, where a film that grows is crowded and rough. Energies are electronic, with no zero-point energy unless they say so. Against 15 barriers of small molecules on Ru, Rh, Ir and NiAl, derived from measurements (three are those of functionals that match molecular beams, one of them RPBE), the mean absolute error was 0.41 eV (46% of the mean size) in rev-vdW-DF2, 0.50 (55%) in r²SCAN+rVV10, 0.35 (39%) in optB88-vdW and 0.16 (18%) in RPBE. On average rev-vdW-DF2 put the 7 from the gas 0.56 eV (77%) too low, the 5 splittings on the surface 0.29 eV (31%) too low and the 3 recombinations 0.28 eV (22%) too high. In rev-vdW-DF2, 29 differences between them of over 0.2 eV (0.87 on average) were 58% off, and 86% had the right sign. So rev-vdW-DF2 missed our pass mark (0.2 eV and 25%, with differences under 50% off and 85% right in sign). RPBE met it. Trends between faces are barely tested. No measured case had a halogen, a precursor or a large ligand, or was on Mo or a silicide."], "members": [{"member": "Cu(111)", "rev-vdW-DF2": 1.14, "r²SCAN+rVV10": 1.2, "optB88-vdW": 1.07, "RPBE": 1.01}, {"member": "TiN(100)", "rev-vdW-DF2": 0.86, "r²SCAN+rVV10": 0.94, "optB88-vdW": 0.81, "RPBE": 0.77}], "agreement": {"margin": 0.05, "all methods but RPBE": {"on_each_member's_sign": {"agree": 2, "disagree": 0}, "on_each_pair's_order": {"agree": 1, "disagree": 0}}, "all methods": {"on_each_member's_sign": {"agree": 2, "disagree": 0}, "on_each_pair's_order": {"agree": 1, "disagree": 0}}, "r²SCAN+rVV10 against rev-vdW-DF2": {"on_each_member's_sign": {"agree": 2, "disagree": 0}, "on_each_pair's_order": {"agree": 1, "disagree": 0}, "mean_difference": 0.07, "mean_absolute_difference_as_percent_of_the_mean_size": 7.0, "mean_absolute_difference_in_changes_between_members_as_percent_of_their_mean_size": 7.1}, "optB88-vdW against rev-vdW-DF2": {"on_each_member's_sign": {"agree": 2, "disagree": 0}, "on_each_pair's_order": {"agree": 1, "disagree": 0}, "mean_difference": -0.06, "mean_absolute_difference_as_percent_of_the_mean_size": 6.0, "mean_absolute_difference_in_changes_between_members_as_percent_of_their_mean_size": 7.1}, "RPBE against rev-vdW-DF2": {"on_each_member's_sign": {"agree": 2, "disagree": 0}, "on_each_pair's_order": {"agree": 1, "disagree": 0}, "mean_difference": -0.11, "mean_absolute_difference_as_percent_of_the_mean_size": 11.0, "mean_absolute_difference_in_changes_between_members_as_percent_of_their_mean_size": 14.3}}}]}